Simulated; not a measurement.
{"formula": "ScAl3", "space_group": "Pm-3m", "property": "the thermal expansion, the Grüneisen parameter, and the volume and bulk modulus when warm", "method": {"name": "quasi-harmonic phonons, starting from the crystal as relaxed in r²SCAN", "program": "The DFT code; the learned potential PET-OMAD; the learned potential PET-MAD; the learned potential PET-OMat", "settings": {"functional": "r2SCAN", "axes": false}, "run_in": "r²SCAN", "by_quantity": ["bulk modulus: r²SCAN, Reuss's bound at 300 K", "Grüneisen parameter, linear thermal expansion: r²SCAN, quasi-harmonic to first order, at 300 K", "heat capacity: r²SCAN, quasi-harmonic to first order, at constant pressure, with the electrons' part, if any, at 300 K", "mean linear thermal expansion: r²SCAN, quasi-harmonic to first order"], "in_general": "Phonons at a few wavevectors are calculated with the crystal pulled and pushed, after relaxing it in the chosen functional. Grüneisen's relation gives the expansion, at the volume of 0 K. Further anharmonicity and magnetic disorder are left out. For 50 simple crystals at 300 K, PBEsol and r²SCAN were typically 5–10% off measurement, and one time in ten a quarter off (Adachi, 2009; Corruccini and Gniewek, 1961; others). The DFT code gives the forces and stresses. Our own scripts take the compliance and the phonons by finite differences, and sum over the modes. Learned potentials, on structures that they relaxed, usually guide the choice of wavevectors and swelling.", "caveats": ["Learned potentials only chose its wavevectors and screened its stability.", "Here the full approximation takes each frequency as a straight line in the strain. In our test on seven cubic crystals, a fifth to a third of its rise over the first-order value came from that simplification.", "This first-order formula was chosen here over the full quasi-harmonic one because it matched measured expansions better, and this crystal may have been among those compared."]}, "caution": "Some of these results are doubtful; see the notes after them.", "structure": {"cell": {"a": 4.086}, "sites": [["Sc", "1a", 0, 0, 0], ["Al", "3c", 0, 0.5, 0.5]], "relaxed_in": "r²SCAN", "starting_structure": "a calculated one from the Materials Project"}, "values": {"mean_linear_thermal_expansion_at_300_K_by_r²SCAN_in_10⁻⁶/K": 12.3, "mean_linear_thermal_expansion_from_300_to_1000_K_by_r²SCAN_in_10⁻⁶/K": 13.5, "mean_Grüneisen_parameter_at_300_K_by_r²SCAN": 1.56, "thermal_pressure_coefficient_at_300_K_by_r²SCAN_in_MPa/K": 3.37, "Reuss_bulk_modulus_at_300_K_by_r²SCAN_in_GPa": "89.5 (and 93.8 at 0 K without vibrations)", "heat_capacity_at_constant_pressure_at_300_K_by_r²SCAN_in_J/(K·mol_of_atoms)": 22.7, "volume_at_300_K_with_vibrations_by_r²SCAN_in_Å³_per_atom": "17.29 (and 17.05 without them)", "mean_linear_thermal_expansion_at_300_K_in_the_full_quasi-harmonic_approximation_by_r²SCAN_in_10⁻⁶/K": 12.9, "share_of_the_positive_part_of_the_expansion_at_300_K_that_modes_with_a_negative_Grüneisen_parameter_cancel_by_r²SCAN_in_%": 0}, "notes_on_the_results": {"notes": ["Thermal expansion, quasi-harmonic to first order, in the DFT code with r²SCAN. The phonons are frozen waves at 5 special wavevectors, in supercells of up to 16 atoms, with the crystal pulled and pushed by up to 0.8%. As a check, a set that samples the zone more coarsely (2 special wavevectors, in supercells of up to 16 atoms) gives a mean coefficient of 12.2 × 10⁻⁶/K and a mean Grüneisen parameter of 1.56. Both sets were chosen by the learned potentials PET-OMAD and PET-MAD, which give 15.4 and 17.5 × 10⁻⁶/K for the mean coefficient, on structures that the potentials relaxed and DFT didn't.", "At 300 K the mean linear coefficient is 12.3 × 10⁻⁶/K. The mean coefficient is 5.5 at 100 K, 10.6 at 200 K, 13.0 at 400 K, 13.3 at 500 K, 13.7 at 700 K, 13.9 at 1000 K and 14.1 at 1300 K, and averages 13.5 from 300 to 1000 K. The modes and the stiffness are kept as at 0 K, so a real crystal's coefficient usually rises further when hot.", "At 300 K the coefficient is the mean Grüneisen parameter, 1.56, times the heat capacity, 2.16 J/(K cm³), over three times the bulk modulus, 91.5 GPa by Reuss's bound, all at the volume that zero-point motion gives at 0 K. The first two multiply to the thermal pressure coefficient, by which the pressure rises at fixed volume: 3.37 MPa/K. The full quasi-harmonic approximation, which lets the crystal soften as it swells, gives 12.9 × 10⁻⁶/K, which is no surer. Here the full approximation takes each frequency as a straight line in the strain. In our test on seven cubic crystals, a fifth to a third of its rise over the first-order value came from that simplification.", "The lowest third of the modes, at 177 cm⁻¹ on average and with 66% of their kinetic energy on Al, have a Grüneisen parameter of 1.53, and add 4.2 × 10⁻⁶/K to the mean coefficient. For the middle third (250 cm⁻¹, 86% on Al) those are 1.56 and 4.1, and for the highest (312 cm⁻¹, 73% on Al) 1.62 and 3.9. In the coarser set of wavevectors the parameters differ from these by up to 0.06, and the frequencies by up to 1%. The electrons add 0.1 × 10⁻⁶/K to the mean coefficient. No mode at these wavevectors has a negative Grüneisen parameter.", "Zero-point motion changes the static crystal's volume by +0.73%, and warming to 300 K by a further +0.66%, which makes 17.29 Å³ per atom. That takes the bulk modulus from the static crystal's 93.8 GPa to 89.5. The heat capacity at 300 K is 22.3 J/(K·mol of atoms) at constant volume, and 22.7 at constant pressure. Of each, 0.2 is the electrons'.", "The calculated modes' frequencies follow, in cm⁻¹ at the volume of 0 K, with each one's Grüneisen parameter under an even pressure in brackets. At q = (1/4, 0, 0), which stands for 12.5% of the zone: 2 × 100 (1.66), 149 (1.49), 2 × 236 (1.65), 238 (1.77), 2 × 271 (1.61), 276 (1.40), 325 (1.56), 2 × 334 (1.56). At q = (1/4, 1/4, 0), which stands for 25.0% of the zone: 122 (1.14), 139 (1.66), 208 (1.66), 214 (1.64), 236 (1.63), 243 (1.70), 263 (1.33), 264 (1.55), 288 (1.67), 315 (1.64), 325 (1.56), 330 (1.53). At q = (1/2, 1/4, 0), which stands for 25.0% of the zone: 175 (1.46), 185 (1.30), 202 (1.64), 207 (1.59), 212 (1.63), 256 (1.92), 261 (1.26), 275 (1.72), 290 (1.62), 301 (1.54), 306 (1.59), 320 (1.54). At q = (1/2, 1/4, 1/4), which stands for 25.0% of the zone: 176 (1.55), 188 (1.57), 194 (1.38), 194 (1.76), 201 (1.45), 256 (1.20), 258 (1.49), 266 (1.41), 274 (2.08), 310 (1.63), 319 (1.66), 338 (1.63). At q = (1/2, 1/2, 1/4), which stands for 12.5% of the zone: 165 (1.54), 2 × 187 (1.45), 188 (1.75), 210 (1.51), 240 (1.08), 2 × 253 (1.24), 266 (2.42), 333 (1.67), 2 × 334 (1.64). Here q is in the reciprocal axes of the conventional cell.", "In DFT the crystal is stable at the wavevectors that were calculated, near the volume that zero-point motion gives it, and hasn't been tested elsewhere. The electrons are smeared by 0.25 eV, which can hide an instability that comes from states near the Fermi level. The crystal is stable throughout the zone in the learned potentials PET-OMAD, PET-MAD and PET-OMat, on structures that the potentials relaxed and DFT didn't. Left out are defects, melting and other changes of phase, and any anharmonicity beyond the modes' shift with strain. In our test the first-order coefficient in plain r²SCAN was 14 to 32% too low for Li, Na, K, Mg and Al."], "on_the_method": {"caveats": ["The crystal is stable throughout the zone in the learned potentials PET-OMAD, PET-MAD and PET-OMat, on structures that the potentials relaxed and DFT didn't. Left out are defects, melting and other changes of phase, and any anharmonicity beyond the modes' shift with strain. In our test the first-order coefficient in plain r²SCAN was 14 to 32% too low for Li, Na, K, Mg and Al."]}}, "run_times": {"this_calculation": ["The learned potential PET-OMAD, relaxation, and quasi-harmonic phonons in supercells (4-atom unit cell): 57 s on 4 vCPUs (AMD EPYC).", "The learned potential PET-MAD, relaxation, and quasi-harmonic phonons in supercells (4-atom unit cell): 81 s on 4 vCPUs (AMD EPYC).", "The learned potential PET-OMat, relaxation, and quasi-harmonic phonons in supercells (4-atom unit cell): 57 s on 4 vCPUs (AMD EPYC).", "r²SCAN single point, 6 runs (4 atoms, 2,048 k-points): 2 to 4 s each on 4 vCPUs, summing to 21 s.", "r²SCAN single point, 22 runs (16 atoms): from 5 s to 19 s (both of those: 96 k-points) on 16 vCPUs, summing to 4.0 min.", "Together these used 78 vCPU-minutes."]}}